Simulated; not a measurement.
{"formula": "AuInSn", "space_group": "F-43m", "property": "optical response and colour of a metal", "method": {"name": "r²SCAN", "program": "dft", "known_error": "In our tests on 21 metals, its reflectance near 633 nm missed the measured one by 4 percentage points in the median, but by 19 to 28 in copper, TiN and AuAl₂, and in an earlier test by 38 in VN."}, "notes": ["The spectrum is that of independent particles, without local fields or spin–orbit coupling. The free electrons' damping isn't calculated, but taken as 0.1 eV. The transitions between bands are smeared by 0.1 eV, and their lifetimes, which would smooth peaks and dips, are left out.", "A reflectance is a flat surface's at normal incidence, and the colour is that of its mirror reflection in daylight. They and ε are means over polarisations. The film is free-standing and has that mean ε, and the sunlight is AM1.5G. The sphere is far smaller than the wavelength, and a value for a range is a mean over photon energy. The dip is the lowest clear local minimum from 390 to 750 nm, and its place is only rough.", "r²SCAN puts the filled d bands of Au too high, so any transitions from them begin too low, in a true metal by some tenths of an eV.", "The lowest plasmon is taken as the first energy at which ε₁ rises through zero with an ε₂ under 2, or under 5 if that zero is sharp. The strongest peak of energy loss can lie far higher. Over 8 eV ε₁ often grazes zero, so the plasmon can be many eV wide, and another zero could have counted. Its energy hasn't been tested against measurement.", "The remaining notes are on the crystal's structure and ground state.", "r²SCAN puts grey tin, the reference for Sn, about 0.1 eV per atom too far below white tin, the metal (against the real difference in Mehl et al., arXiv:2010.07168). So a metal's formation energy can be about 0.1 eV too high for each Sn atom, as our fit to measured intermetallics also finds, with a wide scatter. That changes its energy above the hull only where elemental Sn is a competing phase."], "structure": {"cell": {"a": 6.639}, "sites": [["Au", "4a", 0, 0, 0], ["In", "4c", 0.25, 0.25, 0.25], ["Sn", "4d", 0.75, 0.75, 0.75]], "relaxed_in": "r²SCAN", "starting_structure": "a calculated one from the Alexandria database"}, "values": {"unscreened_plasma_energy_of_free_electrons_eV": 6.71, "lowest_plasmon_eV": 12.64, "interband_onset_eV": null, "reflectance_percent": {"450 nm": 64, "550 nm": 78, "633 nm": 74, "650 nm": 73}, "permittivity_at_633_nm": {"ε1": -21, "ε2": 39}, "dip_in_reflectance": {"wavelength_nm": 440, "reflectance_percent": 62}, "interband_ε2": {"0.5 eV": 54, "0.75 eV": 39, "1 eV": 24, "1.25 eV": 24, "1.5 eV": 38, "2 eV": 36, "3 eV": 17, "5 eV": 3.7}, "plasmonic_quality_−ε1/ε2_at_633_nm": 0.53, "colour_CIELAB": {"L*": 90, "a*": -5, "b*": 8, "C*": 9}, "sunlight_absorbed_by_an_opaque_piece_percent": 28, "daylight_through_a_10_nm_film_percent": 14, "absorption_of_a_small_sphere_in_water_um2_per_um3": {"400 to 700 nm": 11, "700 to 1350 nm": 3.8}, "mean_interband_ε2_from_800_to_2500_nm": 34}, "ground_state": {"method": "r²SCAN", "program": "dft", "energy_above_hull_meV_per_atom": 14, "magnetic_order": "none"}, "notes_on_the_results": {"notes": ["The mean ε₁ first rises through zero at 1.32 eV, but with an ε₂ of 28 that is too damped to count as a plasmon. The lowest zero that is sharp, or has little loss, is the plasmon at 12.64 eV.", "Up to 8 eV, the mean ε₂ of the transitions between bands has local peaks of 57 at 0.6 eV, 46 at 1.7 eV and 17 at 3.0 eV. It is already over 1 at 0.3 eV, the lowest energy that is looked at, so no onset is given. A clear window, in which it stays under 1 just above the plasmon, is looked for only where the plasmon lies under 5 eV.", "Between 0.5 and 5 eV, a small sphere of it in water absorbs with its most prominent peak at 2.76 eV, where its cross-section for each volume is 19 μm² per μm³ and ε is −8.9 + 13i. By 5 eV that cross-section has risen further, to 135. The sphere's plasmon needs ε₁ near −3.5 and a small ε₂."]}, "run_times": {"this_property": ["r²SCAN single point with independent-particle optics (3 atoms, 9×9×9 k-mesh, 46 bands, k·p interpolation between the k-points): 21 s on 4 vCPUs (AMD EPYC)."]}}